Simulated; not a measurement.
{"formula": "LiSr2(CN2)Br3", "space_group": "Fd-3m", "property": "point defect", "of": {"defect": "Na on Sr's site"}, "method": {"name": "DD-RSH-CAM supercell at one k-point, with the atoms held where r²SCAN left them after a search in PBEsol, and corrected for its size", "program": "VASP 6.6.1, with our DFT code for the band gap and the permittivities, and pydefect 0.10.1 for the correction", "known_error": "Four deep acceptors' levels were 0.4 to 1.2 eV deeper than measured."}, "notes": ["Charges from +1 to −1 were calculated, in a supercell of 72 atoms whose images lie 10.3 Å apart. There, at one mean-value k-point, away from Γ, VASP relaxed eight defect structures with PBEsol, and then, with r²SCAN, the best at each charge that the defect held. A relaxation stops, often at its first step in the second functional, once it is predicted to gain under 4 meV more in the first or 8 meV in the second, and that gain is counted. One that runs out of steps may have up to 50 meV left. The size correction (after Kumagai and Oba) uses a static permittivity of 12.5.", "Only the nearest neighbours are listed, so longer bonds may be left out.", "The remaining notes are on the crystal's structure and ground state.", "The gap in r²SCAN is typically 20 to 30% too narrow, by our tests."], "values": {"host_band_gap_eV": 6.71, "stable_charges": [0, -1], "further_charges_may_be_stable": true, "transition_levels": [{"charges": "0/-1", "above_valence_band_eV": 1.69, "below_conduction_band_eV": 5.02}]}, "structure": {"origin_choice": 2, "cell": {"a": 14.632}, "sites": [["Li", "16c", 0, 0, 0], ["Sr", "32e", 0.2783, 0.2783, 0.2783], ["C", "16d", 0.5, 0.5, 0.5], ["N", "32e", 0.4517, 0.4517, 0.4517], ["Br", "48f", 0.3211, 0.125, 0.125]], "relaxed_in": "r²SCAN", "starting_structure": "a calculated one from the Materials Project"}, "ground_state": {"method": "r²SCAN", "program": "our DFT code", "energy_above_hull_meV_per_atom": 0, "magnetic_order": "none"}, "notes_on_the_results": {"notes": ["VASP then ran DD-RSH-CAM on three of the defect's structures and on the perfect cell, with the atoms held. Those are the states that were stable in r²SCAN or might become so, and the hybrid hasn't tested any other charge. The valence-band top is the perfect cell's highest level, moved by r²SCAN's step from its k-point to the true top, and the gap of 6.7 eV is DD-RSH-CAM's by our DFT code. DD-RSH-CAM's share of exact exchange falls from 100% at short range to 30% at long range, which is the inverse of the crystal's electronic permittivity, and is half way between at 0.4 Å.", "As the Fermi level rises through the gap, the defect's charge goes from 0 to −1. (0/−1) lies 1.69 eV above the valence-band top and 5.02 eV below the conduction-band bottom. No positive state was found to be stable in the gap (but no starting structure put a second hole into the first one's distortion).", "Counting from the valence-band top, the study from r²SCAN's energies, in HSE06's gap of 5.2 eV, has (0/−1) at 1.28 eV. That puts (0/−1) 3.94 eV below HSE06's conduction-band bottom. That study's energy at a charge of 0 isn't plain r²SCAN's, whose self-interaction tends to spread a carrier. The trapped hole's energy is taken from its orbital, as calculated in the same structure without that carrier.", "At a charge of −1, it has 3 N at 2.44 Å and 3 Br at 3.45 Å, where Sr had 3 N at 2.57 Å and 3 Br at 3.23 Å, and lies 0.3 Å off the site. At a charge of 0, with one unpaired electron and 79% of the atoms' spin on two N, it has 3 N at 2.43 to 2.97 Å and 3 Br at 3.14 to 3.32 Å, where Sr had 3 N at 2.57 Å and 3 Br at 3.23 Å (of which 1 Br is now 3.56 Å away), and lies 0.4 Å off the site.", "With self-interaction taken out, the study in r²SCAN traps a hole 1.28 eV from the valence-band top, at a charge of 0. Methods can differ by half an eV or more on such a carrier, even on one structure."]}, "run_times": {"this_property": ["Our DFT code, r²SCAN DFPT permittivity and Born charges with their ground state (36 atoms, 16 k-points, further k-points of its own for the field's response): 19 s on 16 vCPUs (AMD EPYC).", "Our DFT code, RPA@r²SCAN dielectric matrix at one q-point with its ground state (36 atoms, 1 k-point, 3,267 empty bands, 100 eV screening cutoff): 3.4 min on 16 vCPUs (Intel Xeon).", "Our DFT code, DD-RSH-CAM single point (36 atoms, 2×2×2 k-mesh): 3.0 min on 16 vCPUs (Intel Xeon).", "Our DFT code, r²SCAN single point (36 atoms, 16 k-points): 15 s on 4 vCPUs (Intel Xeon).", "Our DFT code, HSE06 single point (36 atoms, 2×2×2 k-mesh): 86 s on 16 vCPUs (Intel Xeon).", "Our DFT code, r²SCAN single point with band energies (36 atoms, 3×3×3 k-mesh, bands at 4 k-points): 48 s on 4 vCPUs (Intel Xeon).", "Our DFT code, r²SCAN DFPT Γ-point phonons, permittivity and Born charges with their ground state (36 atoms, 16 k-points, further k-points of its own for the field's response): 2.1 min on 16 vCPUs (Intel Xeon).", "pydefect, finite-size charge corrections, 15 runs: 2 to 6 s each on 4 vCPUs, summing to 48 s.", "Its runs, timed or not, include those on the perfect crystal, and the semilocal search for the defect's structures."]}}